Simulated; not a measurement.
{"material": "amorphous Nb₀.₉Al₀.₁O₂.₄ on 4H-SiC", "family": "amorphous insulators on GaN and silicon carbide", "design": {"channel": "4H-SiC", "host": "Nb", "guest": "Al", "share": 0.1, "nitrogen": 0}, "what": "one periodic stack of amorphous Nb₀.₉Al₀.₁O₂.₄ and 4H-SiC(0001), with two interfaces", "formula": "Al3Nb25C120H24O79Si120", "method": "Quenched from the melt with the learned potential PET-MAD, and partly relaxed in r²SCAN with the channel's inner planes held. The barriers use this stack's line-up, HSE06 edges for the channel, and dielectric-dependent PBE0 edges for the vibrating glass. The channel is two mirrored halves, whose backs are capped with hydrogen and face each other across a gap.", "check_against_measurements": {"summary": "Barriers for holes were compared with 18 photoemission values from three groups, mostly of simple oxides on GaN. A change of insulator within one group's values was 0.63 eV off, against 1.03 eV for predicting no change, but among the metal oxides alone it was hardly better than predicting no change. Barriers for electrons failed the same check (1.6 eV off, no better than no change), and oxynitrides, the interface's own dipole and the other properties are unchecked.", "properties": {"barrier for holes": {"bar": "missed, with an error in a change of 0.63 eV, where 0.5 was allowed and predicting no change gives 1.03", "least_change_taken_as_resolved": "0.65 eV"}}, "failed": {"barrier for electrons": "an error in a change of 1.63 eV, against a bar of 0.50 and 1.60 for predicting no change"}}, "known_limit": "Against 12 measured cases on GaN and SiC, ten of this method's conduction edges were within about 0.8 eV, as often high as low. MgO's was about 3 eV too low, and that of an oxide of Al and Ti 1.5 eV too high. So a change in the barrier for electrons between insulators was no better than predicting none.", "caveats": ["By our own rule, a cell is partly crystallised if its cations' strongest Bragg peak is over half a perfect crystal's. Glassy ones have 0.15 to 0.4 of it, and some lie between.", "The hybrid's gaps of these glasses can miss those of real films by about 2 eV either way. Silica's is 9.9 eV against a measured 8.9 (Afanas'ev and Stesmans, 2000), and MgO's barriers on GaN are 2.3 eV for holes and 0.1 for electrons, against a measured 1.2 and 2.8 (Supardan and colleagues, 2019)."], "quench_ps": 13.8, "partly_crystallised": false, "strongest_bragg_peak_of_the_cations": 0.319, "barriers_ev": {"electrons": -0.031, "holes": 2.253}, "r2scan_gap_at_one_k_point_ev": 2.115, "largest_force_left_ev_angstrom": 0.1, "structure_from_learned_potential": {"lattice_angstrom": [[9.228, 5.328, 0.0], [-9.228, 5.328, 0.0], [0.0, 0.0, 49.235]], "sites_fractional": [["Si", 0.9967, 0.5019, 0.5567], ["Si", 0.163, 0.8351, 0.557], ["Si", 0.9994, 0.0001, 0.5566], ["Si", 0.1675, 0.3391, 0.556], ["Si", 0.3326, 0.6689, 0.5553], ["Si", 0.3327, 0.1718, 0.5596], ["Si", 0.4992, 0.5039, 0.5565], ["Si", 0.667, 0.8327, 0.5565], ["Si", 0.5003, 0.0016, 0.5562], ["Si", 0.6681, 0.3345, 0.5567], ["Si", 0.8329, 0.6683, 0.5553], ["Si", 0.83, 0.1679, 0.5571], ["C", 0.1649, 0.6687, 0.5442], ["C", 0.3322, 0.0031, 0.5454], ["C", 0.1665, 0.1692, 0.5449], ["C", 0.334, 0.5029, 0.5427], ["C", 0.5007, 0.8353, 0.5439], ["C", 0.4996, 0.3352, 0.5452], ["C", 0.6663, 0.6672, 0.5432], ["C", 0.8331, 0.0021, 0.5446], ["C", 0.6654, 0.1679, 0.5433], ["C", 0.8316, 0.5011, 0.5433], ["C", 0.9988, 0.8347, 0.5431], ["C", 0.9977, 0.3347, 0.5444], ["Si", 0.166, 0.667, 0.5056], ["Si", 0.333, 0.001, 0.5062], ["Si", 0.167, 0.167, 0.5061], ["Si", 0.3337, 0.5004, 0.5051], ["Si", 0.5004, 0.8338, 0.5055], ["Si", 0.4996, 0.3333, 0.5062], ["Si", 0.6664, 0.6665, 0.5053], ["Si", 0.8333, 0.0004, 0.5058], ["Si", 0.6665, 0.167, 0.5054], ["Si", 0.8328, 0.5, 0.5053], ["Si", 0.9998, 0.8335, 0.5052], ["Si", 0.9993, 0.3334, 0.5058], ["C", 0.1667, 0.5, 0.4928], ["C", 0.3333, 0.8333, 0.4928], ["C", 0.1667, 1.0, 0.4928], ["C", 0.3333, 0.3333, 0.4928], ["C", 0.5, 0.6667, 0.4928], ["C", 0.5, 0.1667, 0.4928], ["C", 0.6667, 0.5, 0.4928], ["C", 0.8333, 0.8333, 0.4928], ["C", 0.6667, 1.0, 0.4928], ["C", 0.8333, 0.3333, 0.4928], ["C", 0.0, 0.6667, 0.4928], ["C", 0.0, 0.1667, 0.4928], ["Si", 0.1667, 0.5, 0.4543], ["Si", 0.3333, 0.8333, 0.4543], ["Si", 0.1667, 1.0, 0.4543], ["Si", 0.3333, 0.3333, 0.4543], ["Si", 0.5, 0.6667, 0.4543], ["Si", 0.5, 0.1667, 0.4543], ["Si", 0.6667, 0.5, 0.4543], ["Si", 0.8333, 0.8333, 0.4543], ["Si", 0.6667, 1.0, 0.4543], ["Si", 0.8333, 0.3333, 0.4543], ["Si", 0.0, 0.6667, 0.4543], ["Si", 0.0, 0.1667, 0.4543], ["C", 0.1667, 0.6667, 0.4415], ["C", 0.3333, 0.0, 0.4415], ["C", 0.1667, 0.1667, 0.4415], ["C", 0.3333, 0.5, 0.4415], ["C", 0.5, 0.8333, 0.4415], ["C", 0.5, 0.3333, 0.4415], ["C", 0.6667, 0.6667, 0.4415], ["C", 0.8333, 0.0, 0.4415], ["C", 0.6667, 0.1667, 0.4415], ["C", 0.8333, 0.5, 0.4415], ["C", 0.0, 0.8333, 0.4415], ["C", 0.0, 0.3333, 0.4415], ["Si", 0.1667, 0.6667, 0.4032], ["Si", 0.3333, 0.0, 0.4032], ["Si", 0.1667, 0.1667, 0.4032], ["Si", 0.3333, 0.5, 0.4032], ["Si", 0.5, 0.8333, 0.4032], ["Si", 0.5, 0.3333, 0.4032], ["Si", 0.6667, 0.6667, 0.4032], ["Si", 0.8333, 0.0, 0.4032], ["Si", 0.6667, 0.1667, 0.4032], ["Si", 0.8333, 0.5, 0.4032], ["Si", 0.0, 0.8333, 0.4032], ["Si", 0.0, 0.3333, 0.4032], ["C", 1.0, 0.5, 0.3905], ["C", 0.1667, 0.8333, 0.3905], ["C", 0.0, 0.0, 0.3905], ["C", 0.1667, 0.3333, 0.3905], ["C", 0.3333, 0.6667, 0.3905], ["C", 0.3333, 0.1667, 0.3905], ["C", 0.5, 0.5, 0.3905], ["C", 0.6667, 0.8333, 0.3905], ["C", 0.5, 1.0, 0.3905], ["C", 0.6667, 0.3333, 0.3905], ["C", 0.8333, 0.6667, 0.3905], ["C", 0.8333, 0.1667, 0.3905], ["Si", 1.0, 0.5, 0.352], ["Si", 0.1667, 0.8333, 0.352], ["Si", 0.0, 0.0, 0.352], ["Si", 0.1667, 0.3333, 0.352], ["Si", 0.3333, 0.6667, 0.352], ["Si", 0.3333, 0.1667, 0.352], ["Si", 0.5, 0.5, 0.352], ["Si", 0.6667, 0.8333, 0.352], ["Si", 0.5, 1.0, 0.352], ["Si", 0.6667, 0.3333, 0.352], ["Si", 0.8333, 0.6667, 0.352], ["Si", 0.8333, 0.1667, 0.352], ["C", 0.1667, 0.6667, 0.3392], ["C", 0.3333, 0.0, 0.3392], ["C", 0.1667, 0.1667, 0.3392], ["C", 0.3333, 0.5, 0.3392], ["C", 0.5, 0.8333, 0.3392], ["C", 0.5, 0.3333, 0.3392], ["C", 0.6667, 0.6667, 0.3392], ["C", 0.8333, 0.0, 0.3392], ["C", 0.6667, 0.1667, 0.3392], ["C", 0.8333, 0.5, 0.3392], ["C", 0.0, 0.8333, 0.3392], ["C", 0.0, 0.3333, 0.3392], ["H", 0.1667, 0.6667, 0.3175], ["H", 0.3333, 0.0, 0.3175], ["H", 0.1667, 0.1667, 0.3175], ["H", 0.3333, 0.5, 0.3175], ["H", 0.5, 0.8333, 0.3175], ["H", 0.5, 0.3333, 0.3175], ["H", 0.6667, 0.6667, 0.3175], ["H", 0.8333, 0.0, 0.3175], ["H", 0.6667, 0.1667, 0.3175], ["H", 0.8333, 0.5, 0.3175], ["H", 0.0, 0.8333, 0.3175], ["H", 0.0, 0.3333, 0.3175], ["Si", 0.0026, 0.5023, 0.0009], ["Si", 0.1662, 0.8376, 0.0019], ["Si", 0.0054, 0.0091, 0.999], ["Si", 0.1678, 0.3386, 0.0003], ["Si", 0.3383, 0.6705, 0.9983], ["Si", 0.3325, 0.1668, 0.0011], ["Si", 0.5019, 0.5037, 0.0012], ["Si", 0.6655, 0.8352, 0.9985], ["Si", 0.4951, 0.9993, 0.9998], ["Si", 0.6621, 0.3387, 0.9981], ["Si", 0.8401, 0.6704, 0.9991], ["Si", 0.8362, 0.1739, 0.0004], ["C", 0.1699, 0.6699, 0.0124], ["C", 0.333, 0.002, 0.0141], ["C", 0.1688, 0.1723, 0.0132], ["C", 0.3345, 0.5044, 0.0127], ["C", 0.5012, 0.8358, 0.0125], ["C", 0.4987, 0.3347, 0.0132], ["C", 0.672, 0.6716, 0.0121], ["C", 0.8338, 0.0034, 0.0111], ["C", 0.6649, 0.1702, 0.011], ["C", 0.8333, 0.5007, 0.0122], ["C", 0.9999, 0.8391, 0.013], ["C", 0.0019, 0.3371, 0.0138], ["Si", 0.1678, 0.6671, 0.051], ["Si", 0.3334, 0.0004, 0.0517], ["Si", 0.1671, 0.1677, 0.0512], ["Si", 0.3333, 0.5009, 0.051], ["Si", 0.5001, 0.8334, 0.0508], ["Si", 0.4999, 0.3334, 0.0512], ["Si", 0.6681, 0.668, 0.0507], ["Si", 0.8332, 0.0002, 0.0504], ["Si", 0.6662, 0.1676, 0.0504], ["Si", 0.8328, 0.4997, 0.0508], ["Si", 0.9995, 0.8345, 0.0511], ["Si", 0.0004, 0.3339, 0.0515], ["C", 0.1667, 0.5, 0.0638], ["C", 0.3333, 0.8333, 0.0638], ["C", 0.1667, 1.0, 0.0638], ["C", 0.3333, 0.3333, 0.0638], ["C", 0.5, 0.6667, 0.0638], ["C", 0.5, 0.1667, 0.0638], ["C", 0.6667, 0.5, 0.0638], ["C", 0.8333, 0.8333, 0.0638], ["C", 0.6667, 1.0, 0.0638], ["C", 0.8333, 0.3333, 0.0638], ["C", 0.0, 0.6667, 0.0638], ["C", 0.0, 0.1667, 0.0638], ["Si", 0.1667, 0.5, 0.1023], ["Si", 0.3333, 0.8333, 0.1023], ["Si", 0.1667, 1.0, 0.1023], ["Si", 0.3333, 0.3333, 0.1023], ["Si", 0.5, 0.6667, 0.1023], ["Si", 0.5, 0.1667, 0.1023], ["Si", 0.6667, 0.5, 0.1023], ["Si", 0.8333, 0.8333, 0.1023], ["Si", 0.6667, 1.0, 0.1023], ["Si", 0.8333, 0.3333, 0.1023], ["Si", 0.0, 0.6667, 0.1023], ["Si", 0.0, 0.1667, 0.1023], ["C", 0.1667, 0.6667, 0.1151], ["C", 0.3333, 0.0, 0.1151], ["C", 0.1667, 0.1667, 0.1151], ["C", 0.3333, 0.5, 0.1151], ["C", 0.5, 0.8333, 0.1151], ["C", 0.5, 0.3333, 0.1151], ["C", 0.6667, 0.6667, 0.1151], ["C", 0.8333, 0.0, 0.1151], ["C", 0.6667, 0.1667, 0.1151], ["C", 0.8333, 0.5, 0.1151], ["C", 0.0, 0.8333, 0.1151], ["C", 0.0, 0.3333, 0.1151], ["Si", 0.1667, 0.6667, 0.1534], ["Si", 0.3333, 0.0, 0.1534], ["Si", 0.1667, 0.1667, 0.1534], ["Si", 0.3333, 0.5, 0.1534], ["Si", 0.5, 0.8333, 0.1534], ["Si", 0.5, 0.3333, 0.1534], ["Si", 0.6667, 0.6667, 0.1534], ["Si", 0.8333, 0.0, 0.1534], ["Si", 0.6667, 0.1667, 0.1534], ["Si", 0.8333, 0.5, 0.1534], ["Si", 0.0, 0.8333, 0.1534], ["Si", 0.0, 0.3333, 0.1534], ["C", 1.0, 0.5, 0.1661], ["C", 0.1667, 0.8333, 0.1661], ["C", 0.0, 0.0, 0.1661], ["C", 0.1667, 0.3333, 0.1661], ["C", 0.3333, 0.6667, 0.1661], ["C", 0.3333, 0.1667, 0.1661], ["C", 0.5, 0.5, 0.1661], ["C", 0.6667, 0.8333, 0.1661], ["C", 0.5, 1.0, 0.1661], ["C", 0.6667, 0.3333, 0.1661], ["C", 0.8333, 0.6667, 0.1661], ["C", 0.8333, 0.1667, 0.1661], ["Si", 1.0, 0.5, 0.2046], ["Si", 0.1667, 0.8333, 0.2046], ["Si", 0.0, 0.0, 0.2046], ["Si", 0.1667, 0.3333, 0.2046], ["Si", 0.3333, 0.6667, 0.2046], ["Si", 0.3333, 0.1667, 0.2046], ["Si", 0.5, 0.5, 0.2046], ["Si", 0.6667, 0.8333, 0.2046], ["Si", 0.5, 1.0, 0.2046], ["Si", 0.6667, 0.3333, 0.2046], ["Si", 0.8333, 0.6667, 0.2046], ["Si", 0.8333, 0.1667, 0.2046], ["C", 0.1667, 0.6667, 0.2174], ["C", 0.3333, 0.0, 0.2174], ["C", 0.1667, 0.1667, 0.2174], ["C", 0.3333, 0.5, 0.2174], ["C", 0.5, 0.8333, 0.2174], ["C", 0.5, 0.3333, 0.2174], ["C", 0.6667, 0.6667, 0.2174], ["C", 0.8333, 0.0, 0.2174], ["C", 0.6667, 0.1667, 0.2174], ["C", 0.8333, 0.5, 0.2174], ["C", 0.0, 0.8333, 0.2174], ["C", 0.0, 0.3333, 0.2174], ["H", 0.1667, 0.6667, 0.2391], ["H", 0.3333, 0.0, 0.2391], ["H", 0.1667, 0.1667, 0.2391], ["H", 0.3333, 0.5, 0.2391], ["H", 0.5, 0.8333, 0.2391], ["H", 0.5, 0.3333, 0.2391], ["H", 0.6667, 0.6667, 0.2391], ["H", 0.8333, 0.0, 0.2391], ["H", 0.6667, 0.1667, 0.2391], ["H", 0.8333, 0.5, 0.2391], ["H", 0.0, 0.8333, 0.2391], ["H", 0.0, 0.3333, 0.2391], ["O", 0.8583, 0.2033, 0.9675], ["O", 0.0005, 0.4099, 0.6773], ["O", 0.8686, 0.6683, 0.9663], ["O", 0.0654, 0.3959, 0.8808], ["O", 0.742, 0.1972, 0.7024], ["O", 0.782, 0.3787, 0.7572], ["O", 0.3558, 0.674, 0.965], ["Nb", 0.9768, 0.2961, 0.8493], ["Al", 0.0105, 0.614, 0.8334], ["O", 0.6844, 0.3333, 0.5901], ["Nb", 0.5261, 0.5863, 0.7657], ["O", 0.3869, 0.2523, 0.6704], ["Nb", 0.4173, 0.1686, 0.7906], ["O", 0.0309, 0.0388, 0.9663], ["O", 0.1887, 0.0364, 0.9227], ["O", 0.7886, 0.2599, 0.8316], ["O", 0.9847, 0.6776, 0.6328], ["O", 0.9785, 0.1763, 0.6643], ["O", 0.6848, 0.521, 0.629], ["O", 0.8334, 0.6685, 0.5891], ["O", 0.4811, 0.0766, 0.9169], ["Nb", 0.8311, 0.2265, 0.6695], ["O", 0.6029, 0.3502, 0.7087], ["Nb", 0.4415, 0.8664, 0.7627], ["O", 0.3222, 0.1491, 0.9677], ["O", 0.5758, 0.6219, 0.9228], ["O", 0.115, 0.2499, 0.8369], ["O", 0.3262, 0.6331, 0.9074], ["Nb", 0.1483, 0.3697, 0.6652], ["O", 0.6091, 0.3319, 0.8026], ["Nb", 0.6532, 0.147, 0.6141], ["O", 0.8168, 0.1239, 0.8728], ["O", 0.2707, 0.3369, 0.6354], ["O", 0.3779, 0.3192, 0.9263], ["O", 0.3464, 0.7951, 0.8587], ["O", 0.9791, 0.5056, 0.5897], ["O", 0.5089, 0.5113, 0.9687], ["Nb", 0.5701, 0.4384, 0.9372], ["O", 0.6699, 0.8166, 0.5894], ["Nb", 0.345, 0.8822, 0.8249], ["Nb", 0.0238, 0.6846, 0.9412], ["O", 0.3321, 0.1848, 0.5928], ["O", 0.8092, 0.1645, 0.5902], ["O", 0.805, 0.3367, 0.6379], ["O", 0.4156, 0.5102, 0.798], ["O", 0.3231, 0.5229, 0.8536], ["O", 0.9817, 0.5067, 0.9197], ["O", 0.6927, 0.0697, 0.6449], ["O", 0.7937, 0.2361, 0.9202], ["O", 0.4961, 0.5195, 0.5899], ["O", 0.5146, 0.0095, 0.5896], ["Nb", 0.3278, 0.3834, 0.829], ["O", 0.1995, 0.5293, 0.6399], ["O", 0.0571, 0.2369, 0.9222], ["O", 0.2673, 0.4, 0.6932], ["Nb", 0.0248, 0.8652, 0.6164], ["O", 0.2851, 0.2203, 0.8004], ["Al", 0.762, 0.4786, 0.7848], ["Nb", 0.23, 0.6026, 0.8755], ["O", 0.4813, 0.2316, 0.7549], ["O", 0.4649, 0.9855, 0.9672], ["O", 0.1493, 0.789, 0.8226], ["O", 0.6949, 0.5854, 0.7703], ["O", 0.5032, 0.1697, 0.6314], ["O", 0.2222, 0.8008, 0.9248], ["O", 0.9399, 0.7176, 0.9126], ["Nb", 0.316, 0.5203, 0.6129], ["O", 0.1588, 0.8401, 0.9689], ["O", 0.462, 0.3545, 0.845], ["O", 0.0604, 0.4761, 0.8313], ["O", 0.426, 0.8044, 0.8022], ["O", 0.1722, 0.0091, 0.6386], ["Nb", 0.8471, 0.5071, 0.6169], ["O", 0.5912, 0.8992, 0.9124], ["O", 0.5626, 0.7721, 0.759], ["O", 0.6424, 0.3526, 0.9652], ["Nb", 0.6462, 0.246, 0.7341], ["O", 0.145, 0.8379, 0.59], ["Nb", 0.6644, 0.6829, 0.617], ["Nb", 0.5049, 0.7328, 0.9359], ["O", 0.5736, 0.0487, 0.7453], ["O", 0.0012, 0.9843, 0.5897], ["Nb", 0.6674, 0.092, 0.8968], ["O", 0.7731, 0.4668, 0.8625], ["Nb", 0.4684, 0.4135, 0.6976], ["O", 0.8742, 0.5658, 0.8107], ["O", 0.1581, 0.3379, 0.9669], ["O", 0.7069, 0.4621, 0.9124], ["Nb", 0.1789, 0.1799, 0.941], ["O", 0.5789, 0.5701, 0.6809], ["O", 0.0133, 0.5041, 0.9672], ["O", 0.0477, 0.6308, 0.8702], ["O", 0.4504, 0.0935, 0.8269], ["Al", 0.8813, 0.5517, 0.8925], ["Nb", 0.6498, 0.3054, 0.8427], ["Nb", 0.9714, 0.3341, 0.9399], ["O", 0.3311, 0.6646, 0.5885], ["Nb", 0.3311, 0.9868, 0.9396], ["O", 0.5907, 0.1691, 0.8715], ["Nb", 0.3397, 0.1916, 0.634], ["O", 0.4465, 0.4751, 0.7351], ["O", 0.3431, 0.9699, 0.7822], ["O", 0.8414, 0.8244, 0.6326], ["O", 0.4947, 0.6484, 0.6334], ["O", 0.1837, 0.3679, 0.5885], ["O", 0.646, 0.8268, 0.9652], ["O", 0.298, 0.7553, 0.7427]]}, "structure_after_r2scan": {"lattice_angstrom": [[9.228, 5.328, 0.0], [-9.228, 5.328, 0.0], [0.0, 0.0, 49.235]], "sites_fractional": [["Si", 0.9971, 0.5004, 0.5566], ["Si", 0.1633, 0.8329, 0.5566], ["Si", 0.9993, 0.9981, 0.5566], ["Si", 0.1676, 0.3371, 0.5562], ["Si", 0.3326, 0.667, 0.5555], ["Si", 0.3326, 0.1691, 0.559], ["Si", 0.4991, 0.5017, 0.5563], ["Si", 0.6671, 0.8308, 0.5566], ["Si", 0.5002, 0.9997, 0.556], ["Si", 0.6686, 0.3329, 0.5565], ["Si", 0.8332, 0.6665, 0.5553], ["Si", 0.8307, 0.1661, 0.5568], ["C", 0.1654, 0.667, 0.5442], ["C", 0.3324, 0.0012, 0.5452], ["C", 0.1663, 0.1676, 0.5449], ["C", 0.3339, 0.5013, 0.5429], ["C", 0.5006, 0.8334, 0.544], ["C", 0.5, 0.3335, 0.5452], ["C", 0.6664, 0.6655, 0.5433], ["C", 0.8331, 0.0001, 0.5446], ["C", 0.6655, 0.1663, 0.5432], ["C", 0.832, 0.4998, 0.5432], ["C", 0.9989, 0.8331, 0.543], ["C", 0.9984, 0.3334, 0.5445], ["Si", 0.1661, 0.6666, 0.5056], ["Si", 0.333, 0.0006, 0.5061], ["Si", 0.1668, 0.1667, 0.506], ["Si", 0.3336, 0.5002, 0.5051], ["Si", 0.5003, 0.8333, 0.5055], ["Si", 0.4998, 0.3331, 0.5061], ["Si", 0.6665, 0.6662, 0.5052], ["Si", 0.8333, 0.0, 0.5058], ["Si", 0.6664, 0.1667, 0.5053], ["Si", 0.8329, 0.4998, 0.5052], ["Si", 0.9997, 0.8332, 0.5052], ["Si", 0.9995, 0.3332, 0.5057], ["C", 0.1667, 0.5, 0.4928], ["C", 0.3333, 0.8333, 0.4928], ["C", 0.1667, 1.0, 0.4928], ["C", 0.3333, 0.3333, 0.4928], ["C", 0.5, 0.6667, 0.4928], ["C", 0.5, 0.1667, 0.4928], ["C", 0.6667, 0.5, 0.4928], ["C", 0.8333, 0.8333, 0.4928], ["C", 0.6667, 1.0, 0.4928], ["C", 0.8333, 0.3333, 0.4928], ["C", 0.0, 0.6667, 0.4928], ["C", 0.0, 0.1667, 0.4928], ["Si", 0.1667, 0.5, 0.4543], ["Si", 0.3333, 0.8333, 0.4543], ["Si", 0.1667, 1.0, 0.4543], ["Si", 0.3333, 0.3333, 0.4543], ["Si", 0.5, 0.6667, 0.4543], ["Si", 0.5, 0.1667, 0.4543], ["Si", 0.6667, 0.5, 0.4543], ["Si", 0.8333, 0.8333, 0.4543], ["Si", 0.6667, 1.0, 0.4543], ["Si", 0.8333, 0.3333, 0.4543], ["Si", 0.0, 0.6667, 0.4543], ["Si", 0.0, 0.1667, 0.4543], ["C", 0.1667, 0.6667, 0.4415], ["C", 0.3333, 0.0, 0.4415], ["C", 0.1667, 0.1667, 0.4415], ["C", 0.3333, 0.5, 0.4415], ["C", 0.5, 0.8333, 0.4415], ["C", 0.5, 0.3333, 0.4415], ["C", 0.6667, 0.6667, 0.4415], ["C", 0.8333, 0.0, 0.4415], ["C", 0.6667, 0.1667, 0.4415], ["C", 0.8333, 0.5, 0.4415], ["C", 0.0, 0.8333, 0.4415], ["C", 0.0, 0.3333, 0.4415], ["Si", 0.1667, 0.6667, 0.4032], ["Si", 0.3333, 0.0, 0.4032], ["Si", 0.1667, 0.1667, 0.4032], ["Si", 0.3333, 0.5, 0.4032], ["Si", 0.5, 0.8333, 0.4032], ["Si", 0.5, 0.3333, 0.4032], ["Si", 0.6667, 0.6667, 0.4032], ["Si", 0.8333, 0.0, 0.4032], ["Si", 0.6667, 0.1667, 0.4032], ["Si", 0.8333, 0.5, 0.4032], ["Si", 0.0, 0.8333, 0.4032], ["Si", 0.0, 0.3333, 0.4032], ["C", 1.0, 0.5, 0.3905], ["C", 0.1667, 0.8333, 0.3905], ["C", 0.0, 0.0, 0.3905], ["C", 0.1667, 0.3333, 0.3905], ["C", 0.3333, 0.6667, 0.3905], ["C", 0.3333, 0.1667, 0.3905], ["C", 0.5, 0.5, 0.3905], ["C", 0.6667, 0.8333, 0.3905], ["C", 0.5, 1.0, 0.3905], ["C", 0.6667, 0.3333, 0.3905], ["C", 0.8333, 0.6667, 0.3905], ["C", 0.8333, 0.1667, 0.3905], ["Si", 1.0, 0.5, 0.352], ["Si", 0.1667, 0.8333, 0.352], ["Si", 0.0, 0.0, 0.352], ["Si", 0.1667, 0.3333, 0.352], ["Si", 0.3333, 0.6667, 0.352], ["Si", 0.3333, 0.1667, 0.352], ["Si", 0.5, 0.5, 0.352], ["Si", 0.6667, 0.8333, 0.352], ["Si", 0.5, 1.0, 0.352], ["Si", 0.6667, 0.3333, 0.352], ["Si", 0.8333, 0.6667, 0.352], ["Si", 0.8333, 0.1667, 0.352], ["C", 0.1667, 0.6667, 0.3392], ["C", 0.3333, 0.0, 0.3392], ["C", 0.1667, 0.1667, 0.3392], ["C", 0.3333, 0.5, 0.3392], ["C", 0.5, 0.8333, 0.3392], ["C", 0.5, 0.3333, 0.3392], ["C", 0.6667, 0.6667, 0.3392], ["C", 0.8333, 0.0, 0.3392], ["C", 0.6667, 0.1667, 0.3392], ["C", 0.8333, 0.5, 0.3392], ["C", 0.0, 0.8333, 0.3392], ["C", 0.0, 0.3333, 0.3392], ["H", 0.1667, 0.6667, 0.3175], ["H", 0.3333, 0.0, 0.3175], ["H", 0.1667, 0.1667, 0.3175], ["H", 0.3333, 0.5, 0.3175], ["H", 0.5, 0.8333, 0.3175], ["H", 0.5, 0.3333, 0.3175], ["H", 0.6667, 0.6667, 0.3175], ["H", 0.8333, 0.0, 0.3175], ["H", 0.6667, 0.1667, 0.3175], ["H", 0.8333, 0.5, 0.3175], ["H", 0.0, 0.8333, 0.3175], ["H", 0.0, 0.3333, 0.3175], ["Si", 0.0016, 0.4976, 0.0013], ["Si", 0.1657, 0.8333, 0.0017], ["Si", 0.005, 0.0038, 0.9994], ["Si", 0.1661, 0.3337, 0.0001], ["Si", 0.3372, 0.666, 0.9989], ["Si", 0.3322, 0.1621, 0.0012], ["Si", 0.5002, 0.5003, 0.0001], ["Si", 0.666, 0.8308, 0.9992], ["Si", 0.4952, 0.9957, 0.0004], ["Si", 0.6621, 0.335, 0.9988], ["Si", 0.8411, 0.666, 0.9988], ["Si", 0.8338, 0.1686, 0.0011], ["C", 0.1691, 0.6662, 0.0124], ["C", 0.3324, 0.9979, 0.0141], ["C", 0.1685, 0.1686, 0.0131], ["C", 0.3333, 0.4997, 0.0125], ["C", 0.5014, 0.8323, 0.0126], ["C", 0.4976, 0.3324, 0.0128], ["C", 0.6714, 0.6664, 0.0116], ["C", 0.8336, 0.9993, 0.0114], ["C", 0.664, 0.1667, 0.0115], ["C", 0.8332, 0.4974, 0.0124], ["C", 0.9998, 0.8348, 0.0129], ["C", 0.0008, 0.3327, 0.0138], ["Si", 0.1677, 0.6665, 0.051], ["Si", 0.3331, 0.9996, 0.0517], ["Si", 0.1671, 0.1672, 0.0512], ["Si", 0.3331, 0.4998, 0.0509], ["Si", 0.5, 0.8328, 0.0509], ["Si", 0.4994, 0.3332, 0.0511], ["Si", 0.6681, 0.6668, 0.0505], ["Si", 0.8332, 0.9993, 0.0506], ["Si", 0.6659, 0.1669, 0.0506], ["Si", 0.8328, 0.4993, 0.0509], ["Si", 0.9993, 0.8336, 0.0511], ["Si", 0.0004, 0.3333, 0.0516], ["C", 0.1667, 0.5, 0.0638], ["C", 0.3333, 0.8333, 0.0638], ["C", 0.1667, 1.0, 0.0638], ["C", 0.3333, 0.3333, 0.0638], ["C", 0.5, 0.6667, 0.0638], ["C", 0.5, 0.1667, 0.0638], ["C", 0.6667, 0.5, 0.0638], ["C", 0.8333, 0.8333, 0.0638], ["C", 0.6667, 1.0, 0.0638], ["C", 0.8333, 0.3333, 0.0638], ["C", 0.0, 0.6667, 0.0638], ["C", 0.0, 0.1667, 0.0638], ["Si", 0.1667, 0.5, 0.1023], ["Si", 0.3333, 0.8333, 0.1023], ["Si", 0.1667, 1.0, 0.1023], ["Si", 0.3333, 0.3333, 0.1023], ["Si", 0.5, 0.6667, 0.1023], ["Si", 0.5, 0.1667, 0.1023], ["Si", 0.6667, 0.5, 0.1023], ["Si", 0.8333, 0.8333, 0.1023], ["Si", 0.6667, 1.0, 0.1023], ["Si", 0.8333, 0.3333, 0.1023], ["Si", 0.0, 0.6667, 0.1023], ["Si", 0.0, 0.1667, 0.1023], ["C", 0.1667, 0.6667, 0.1151], ["C", 0.3333, 0.0, 0.1151], ["C", 0.1667, 0.1667, 0.1151], ["C", 0.3333, 0.5, 0.1151], ["C", 0.5, 0.8333, 0.1151], ["C", 0.5, 0.3333, 0.1151], ["C", 0.6667, 0.6667, 0.1151], ["C", 0.8333, 0.0, 0.1151], ["C", 0.6667, 0.1667, 0.1151], ["C", 0.8333, 0.5, 0.1151], ["C", 0.0, 0.8333, 0.1151], ["C", 0.0, 0.3333, 0.1151], ["Si", 0.1667, 0.6667, 0.1534], ["Si", 0.3333, 0.0, 0.1534], ["Si", 0.1667, 0.1667, 0.1534], ["Si", 0.3333, 0.5, 0.1534], ["Si", 0.5, 0.8333, 0.1534], ["Si", 0.5, 0.3333, 0.1534], ["Si", 0.6667, 0.6667, 0.1534], ["Si", 0.8333, 0.0, 0.1534], ["Si", 0.6667, 0.1667, 0.1534], ["Si", 0.8333, 0.5, 0.1534], ["Si", 0.0, 0.8333, 0.1534], ["Si", 0.0, 0.3333, 0.1534], ["C", 1.0, 0.5, 0.1661], ["C", 0.1667, 0.8333, 0.1661], ["C", 0.0, 0.0, 0.1661], ["C", 0.1667, 0.3333, 0.1661], ["C", 0.3333, 0.6667, 0.1661], ["C", 0.3333, 0.1667, 0.1661], ["C", 0.5, 0.5, 0.1661], ["C", 0.6667, 0.8333, 0.1661], ["C", 0.5, 1.0, 0.1661], ["C", 0.6667, 0.3333, 0.1661], ["C", 0.8333, 0.6667, 0.1661], ["C", 0.8333, 0.1667, 0.1661], ["Si", 1.0, 0.5, 0.2046], ["Si", 0.1667, 0.8333, 0.2046], ["Si", 0.0, 0.0, 0.2046], ["Si", 0.1667, 0.3333, 0.2046], ["Si", 0.3333, 0.6667, 0.2046], ["Si", 0.3333, 0.1667, 0.2046], ["Si", 0.5, 0.5, 0.2046], ["Si", 0.6667, 0.8333, 0.2046], ["Si", 0.5, 1.0, 0.2046], ["Si", 0.6667, 0.3333, 0.2046], ["Si", 0.8333, 0.6667, 0.2046], ["Si", 0.8333, 0.1667, 0.2046], ["C", 0.1667, 0.6667, 0.2174], ["C", 0.3333, 0.0, 0.2174], ["C", 0.1667, 0.1667, 0.2174], ["C", 0.3333, 0.5, 0.2174], ["C", 0.5, 0.8333, 0.2174], ["C", 0.5, 0.3333, 0.2174], ["C", 0.6667, 0.6667, 0.2174], ["C", 0.8333, 0.0, 0.2174], ["C", 0.6667, 0.1667, 0.2174], ["C", 0.8333, 0.5, 0.2174], ["C", 0.0, 0.8333, 0.2174], ["C", 0.0, 0.3333, 0.2174], ["H", 0.1667, 0.6667, 0.2391], ["H", 0.3333, 0.0, 0.2391], ["H", 0.1667, 0.1667, 0.2391], ["H", 0.3333, 0.5, 0.2391], ["H", 0.5, 0.8333, 0.2391], ["H", 0.5, 0.3333, 0.2391], ["H", 0.6667, 0.6667, 0.2391], ["H", 0.8333, 0.0, 0.2391], ["H", 0.6667, 0.1667, 0.2391], ["H", 0.8333, 0.5, 0.2391], ["H", 0.0, 0.8333, 0.2391], ["H", 0.0, 0.3333, 0.2391], ["O", 0.85, 0.189, 0.968], ["O", 0.0037, 0.3939, 0.6789], ["O", 0.8728, 0.6595, 0.9658], ["O", 0.0644, 0.3387, 0.8817], ["O", 0.7502, 0.1612, 0.7016], ["O", 0.774, 0.3139, 0.757], ["O", 0.3548, 0.6654, 0.9655], ["Nb", 0.9756, 0.2264, 0.8511], ["Al", 0.0006, 0.5357, 0.834], ["O", 0.6868, 0.331, 0.59], ["Nb", 0.5187, 0.521, 0.7681], ["O", 0.3736, 0.2222, 0.6705], ["Nb", 0.4043, 0.0923, 0.7909], ["O", 0.0308, 0.0264, 0.9665], ["O", 0.1898, 0.0152, 0.9225], ["O", 0.7902, 0.1868, 0.8316], ["O", 0.9851, 0.6713, 0.6327], ["O", 0.9874, 0.1689, 0.6609], ["O", 0.686, 0.5156, 0.6288], ["O", 0.8346, 0.6659, 0.5892], ["O", 0.4851, 0.056, 0.9167], ["Nb", 0.8375, 0.2117, 0.6684], ["O", 0.5827, 0.2853, 0.7091], ["Nb", 0.4358, 0.8007, 0.7593], ["O", 0.3221, 0.1395, 0.9679], ["O", 0.5929, 0.6063, 0.922], ["O", 0.1155, 0.18, 0.8402], ["O", 0.3222, 0.586, 0.9081], ["Nb", 0.1548, 0.3625, 0.6657], ["O", 0.5987, 0.2497, 0.8022], ["Nb", 0.6556, 0.1433, 0.6132], ["O", 0.8176, 0.0703, 0.8755], ["O", 0.2809, 0.3328, 0.6355], ["O", 0.3789, 0.3025, 0.9261], ["O", 0.3372, 0.7188, 0.855], ["O", 0.9802, 0.5023, 0.5896], ["O", 0.5022, 0.5094, 0.967], ["Nb", 0.5734, 0.4237, 0.9363], ["O", 0.6696, 0.8126, 0.5894], ["Nb", 0.3268, 0.7985, 0.8216], ["Nb", 0.0281, 0.6641, 0.9422], ["O", 0.3314, 0.1776, 0.5923], ["O", 0.8116, 0.1621, 0.59], ["O", 0.8141, 0.3326, 0.638], ["O", 0.4077, 0.4436, 0.8002], ["O", 0.3228, 0.4517, 0.856], ["O", 0.989, 0.4769, 0.9204], ["O", 0.6938, 0.0626, 0.6437], ["O", 0.797, 0.2071, 0.9193], ["O", 0.4957, 0.5151, 0.5899], ["O", 0.5146, 0.0061, 0.5895], ["Nb", 0.3268, 0.3149, 0.8311], ["O", 0.2054, 0.5215, 0.6408], ["O", 0.0505, 0.2046, 0.9233], ["O", 0.2699, 0.3804, 0.6937], ["Nb", 0.0232, 0.8572, 0.6156], ["O", 0.2789, 0.1513, 0.8015], ["Al", 0.7463, 0.4008, 0.7853], ["Nb", 0.2279, 0.5396, 0.8761], ["O", 0.4749, 0.1645, 0.7556], ["O", 0.4674, 0.9789, 0.9677], ["O", 0.1289, 0.7013, 0.8185], ["O", 0.6868, 0.5175, 0.773], ["O", 0.5089, 0.1718, 0.6309], ["O", 0.2272, 0.7784, 0.9258], ["O", 0.9467, 0.6806, 0.9114], ["Nb", 0.3203, 0.516, 0.6127], ["O", 0.1593, 0.831, 0.9685], ["O", 0.4672, 0.2892, 0.845], ["O", 0.0576, 0.4052, 0.8321], ["O", 0.4112, 0.7268, 0.7984], ["O", 0.1714, 0.9985, 0.6375], ["Nb", 0.8483, 0.5001, 0.617], ["O", 0.5776, 0.8621, 0.9147], ["O", 0.5578, 0.7045, 0.7587], ["O", 0.6426, 0.3476, 0.9659], ["Nb", 0.6364, 0.1852, 0.7333], ["O", 0.1451, 0.8321, 0.5896], ["Nb", 0.6667, 0.6785, 0.6166], ["Nb", 0.5079, 0.7011, 0.9389], ["O", 0.5657, 0.984, 0.742], ["O", 0.0004, 0.9799, 0.5898], ["Nb", 0.6673, 0.0528, 0.8982], ["O", 0.7802, 0.3956, 0.8655], ["Nb", 0.4589, 0.3669, 0.6995], ["O", 0.841, 0.4619, 0.8151], ["O", 0.1513, 0.3277, 0.9665], ["O", 0.7066, 0.4323, 0.9122], ["Nb", 0.1808, 0.1583, 0.941], ["O", 0.5815, 0.528, 0.6855], ["O", 0.0114, 0.4937, 0.9676], ["O", 0.0487, 0.5743, 0.8698], ["O", 0.4311, 0.0063, 0.8251], ["Al", 0.8862, 0.5073, 0.8935], ["Nb", 0.6645, 0.2512, 0.8417], ["Nb", 0.9745, 0.3109, 0.9411], ["O", 0.3321, 0.6605, 0.5889], ["Nb", 0.3347, 0.9682, 0.9394], ["O", 0.5878, 0.1066, 0.8693], ["Nb", 0.3392, 0.1821, 0.6329], ["O", 0.4316, 0.4048, 0.7386], ["O", 0.3312, 0.8965, 0.7788], ["O", 0.8411, 0.8175, 0.6328], ["O", 0.4991, 0.6413, 0.6342], ["O", 0.1843, 0.3638, 0.5889], ["O", 0.6499, 0.816, 0.9657], ["O", 0.299, 0.6869, 0.7384]]}, "definitions": "The barrier for holes is the channel's valence edge less the insulator's, and that for electrons is the insulator's conduction edge less the channel's. By our own rule, the glass's valence edge passes over one filled level for every 20 anions, which in oxides usually puts it 0.2 to 0.7 eV under the highest, and with nitrogen can put it further. Its conduction edge passes over up to as many empty levels that are spread over fewer than ten atoms.", "run_times": ["r²SCAN and HSE06 on the channel's crystal (8 atoms): 8 s on 16 vCPUs (Intel Xeon).", "melt, quench and vibrations of the glass with PET-MAD, 6 runs (102 atoms): 1,402 to 2,180 s each on 4 vCPUs (AMD EPYC).", "r²SCAN relaxation of the glass in the DFT code, 6 runs (102 atoms): 174 to 1,583 s each on 16 vCPUs (AMD EPYC, Intel Xeon).", "levels of the glass in the DFT code, once with HSE06 and twice with dielectric-dependent PBE0, 6 runs (102 atoms): 289 to 652 s each on 16 vCPUs (AMD EPYC, Intel Xeon).", "melt and quench of the insulator on the channel with PET-MAD, 10 runs (275 atoms): 995 to 2,035 s each on 16 vCPUs (AMD EPYC).", "r²SCAN relaxation of the stack in the DFT code, 10 runs (371 atoms): 245 to 726 s each on 16 vCPUs (AMD EPYC, Intel Xeon)."]}